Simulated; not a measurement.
{"formula": "TiWGe", "space_group": "Pnma", "property": "plasma frequency and Fermi velocity", "method": {"name": "r²SCAN", "program": "The DFT code and BoltzTraP2 26.3.1", "known_error": "In our tests on 28 metals, its plasma frequencies missed the measured ones by 13% in the median and were mostly too high, most of all in the magnets Fe and FeSn, at 1.7 and 2.6 times the measured."}, "notes": ["BoltzTraP2 interpolated the bands from 1260 irreducible k-points. The sums over the Fermi surface are at 300 K, without spin–orbit coupling. The plasma frequency is Drude's, unscreened. All electrons are taken to have one mean free path λ, which isn't calculated. Correlations that make electrons heavier are left out."], "values": {"plasma_frequency_eV": 3.26, "rms_fermi_velocity_1e5_m_per_s": 3.86, "resistivity_times_mean_free_path_1e-16_ohm_m2": 19.2, "lowest_plasma_frequency_eV": 2.77, "highest_plasma_frequency_eV": 3.63, "resistivity_times_mean_free_path_along_best_axis_1e-16_ohm_m2": 15.8, "resistivity_times_mean_free_path_along_worst_axis_1e-16_ohm_m2": 24.5}, "structure": {"cell": {"a": 6.78, "b": 3.408, "c": 8.212}, "sites": [["Ti", "4c", 0.0525, 0.25, 0.1686], ["W", "4c", 0.1317, 0.25, 0.5628], ["Ge", "4c", 0.2412, 0.25, 0.8596]], "relaxed_in": "r²SCAN", "starting_structure": "a calculated one from the Alexandria database"}, "ground_state": {"method": "r²SCAN", "program": "dft", "energy_above_hull_meV_per_atom": 61, "magnetic_order": "none"}, "notes_on_the_results": {"notes": ["The plasma frequency is 3.63 eV along a, 3.31 along c and 2.77 along b, with a root mean square of 3.26. On their own k-mesh, these sums have 0.43 states per eV and atom at the Fermi level.", "The resistivity times λ is 15.8 × 10⁻¹⁶ Ω m² along a, 19.2 along c and 24.5 along b, with a harmonic mean of 19.2."]}, "run_times": {"this_property": ["r²SCAN single point with band energies, 7 runs (12 atoms, 240 k-points): from 7 s (bands at 196 k-points) to 30 s (bands at 1,260 k-points) on 16 vCPUs, summing to 2.0 min.", "BoltzTraP2, band interpolation and Boltzmann transport, 4 runs (12 atoms, 8 bands): from 3 s (84 irreducible k-points) to 10 s (1,260 irreducible k-points) on 4 vCPUs (Intel Xeon), summing to 20 s.", "Together these used 33 vCPU-minutes."]}}